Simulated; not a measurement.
{"formula": "ZnIn2TeS3", "space_group": "P2/m", "property": "effective masses", "method": {"name": "r²SCAN+rVV10 without spin–orbit coupling or phonons, as the bare bands' conductivity masses, averaged over each edge's carriers at 300 K", "program": "The DFT code and BoltzTraP2 26.3.1", "known_error": "In our tests against HSE06 with spin–orbit coupling, r²SCAN's mean masses were 8% off for the electrons of 12 semiconductors and 13% off for the holes of nine, which were mostly too light."}, "notes": ["The layers lie in the ab plane.", "A carrier's mass is the harmonic mean over directions.", "The distance to the next band is the least at one k-point, among the states within 0.1 eV of the edge.", "Spin–orbit coupling on its heavy atoms can change the masses markedly.", "Values are capped at 50 mₑ. A heavier mass is only rough, and the interpolation's noise can make it far too light.", "Coordinates of k are in the reciprocal axes of the conventional cell.", "The remaining notes are on the crystal's structure and ground state.", "The gap in r²SCAN+rVV10 is typically 20 to 30% too narrow, by our tests.", "With spin–orbit coupling a gap in r²SCAN+rVV10 is usually too narrow, so it needn't be nearer the real one than the gap without."], "caution": "The crystal's structure or ground state is in some doubt; see the notes after the results.", "values": {"electron_mass_mₑ": 0.26, "electron_masses_by_direction_mₑ": {"along b": 0.21, "at 6° from a": 0.28, "at 6° from the normal to the ab plane": 0.29}, "electron_mass_within_layers_mₑ": 0.24, "electron_density_of_states_mass_mₑ": 0.23, "effective_density_of_conduction_states_at_300_K_per_cm3": 2.8e+18, "conduction_bottom_at": "Γ", "distance_to_the_next_conduction_band_eV": 0.09, "hole_mass_mₑ": 0.49, "hole_masses_by_direction_mₑ": {"along b": 0.18, "along a": 1.4, "normal to the ab plane": "over 50"}, "hole_mass_within_layers_mₑ": 0.32, "hole_density_of_states_mass_mₑ": 1.5, "effective_density_of_valence_states_at_300_K_per_cm3": 4.8e+19, "valence_top_at": "zone-boundary point k = (0, 0, 0.5)", "distance_to_the_next_valence_band_eV": 0.01}, "structure": {"cell": {"a": 6.845, "b": 4.012, "c": 13.492, "beta": 106.49}, "sites": [["Zn", "2m", 0.1824, 0, 0.7156], ["In", "1a", 0, 0, 0], ["In", "1e", 0.5, 0.5, 0], ["In", "2n", 0.3492, 0.5, 0.3003], ["Te", "2m", 0.2031, 0, 0.3965], ["S", "2m", 0.2736, 0, 0.898], ["S", "2n", 0.2227, 0.5, 0.1046], ["S", "2n", 0.2825, 0.5, 0.6571]], "relaxed_in": "r²SCAN+rVV10", "starting_structure": "a calculated one, made by putting other elements into a structure from the Materials Project or the Crystallography Open Database and relaxing it with the learned potential PET-OMat"}, "ground_state": {"method": "r²SCAN+rVV10", "program": "dft", "energy_above_hull_meV_per_atom": 44, "magnetic_order": "none"}, "notes_on_the_results": {"notes": ["The valence band comes within 0.02 eV of its top at Γ too.", "Holes, whose edge lies at the zone-boundary point k = (0, 0, 0.5): 0.18 mₑ along b, 1.41 along a and 64 normal to the ab plane, with a harmonic mean of 0.49. Within the layers the mass runs from 0.18 mₑ along b to 1.41 along a, with a harmonic mean of 0.32. Their band comes within 0.02 eV of that edge at Γ, where the gap counts as direct. Their density-of-states mass, with all bands and valleys, is 1.53 mₑ. At the edge's own wavevector, the next band lies 0.04 eV lower. Among the states within 0.1 eV of the edge, that vertical distance falls to about 0.01 eV.", "The remaining notes are on the crystal's structure and ground state.", "The crystal's relaxation moved far from the starting structure."]}, "run_times": {"this_property": ["r²SCAN+rVV10 single point with band energies, 6 runs (14 atoms, 36 k-points): from 9 s (bands at 46 k-points) to 25 s (bands at 320 k-points) on 16 vCPUs (AMD EPYC), summing to 1.8 min.", "BoltzTraP2, band interpolation and Boltzmann transport (14 atoms, 6 bands, 727 irreducible k-points): 27 s on 4 vCPUs (AMD EPYC).", "Together these used 30 vCPU-minutes."]}}